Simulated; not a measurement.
{"formula": "Cs6Mn3Cl14", "space_group": "P3", "property": "magnetic ground state among collinear orders", "method": {"name": "r²SCAN+U+rVV10 (U = 1.7 eV on Mn)", "program": "dft", "known_error": "On oxides and halides with a U in our tests, it told rightly whether a magnet has a net moment or is an antiferromagnet in 158 of 184, missed measured ordered moments by 0.3 μB on average, and gave an order to 10 of 11 that really have none. Its competing phases and elements may have used any of our builds. Put on one zero, their energies agreed within 0.13 meV per atom in nine of ten, but about one magnetic run in fifty ended in another state."}, "notes": ["The moments are spins alone, and a site's is that within a sphere whose radius is about 0.4 of its atom's shortest bond.", "A label such as Mn1 counts that element's sites, in the structure's order.", "In our tests on five chlorides and bromides, the gap in r²SCAN with a U was up to 1.5 eV too narrow."], "caution": "Some of these results are doubtful; see the notes after them.", "structure": {"cell": {"a": 12.214, "c": 6.226}, "sites": [["Cs", "3d", 0.0421, 0.4642, 0], ["Cs", "3d", 0.2904, 0.2086, 0.474], ["Mn", "1a", 0, 0, 0.0313], ["Mn", "1b", "1/3", "2/3", 0.5552], ["Mn", "1c", "2/3", "1/3", 0.7348], ["Cl", "1a", 0, 0, 0.6533], ["Cl", "1b", "1/3", "2/3", 0.1764], ["Cl", "3d", 0.0586, 0.2065, 0.1479], ["Cl", "3d", 0.1896, 0.7316, 0.6678], ["Cl", "3d", 0.4908, 0.2728, 0.9465], ["Cl", "3d", 0.5497, 0.1577, 0.5233]], "relaxed_in": "r²SCAN+U+rVV10 (U = 1.7 eV on Mn)", "starting_structure": "a calculated one from the Alexandria database"}, "values": {"magnetic_order": "ferromagnetic", "kind_of_order_is_decided_in_this_method": false, "net_moment_μB_per_formula_unit": 13.0, "magnetisation_T": 0.19, "site_moments_μB": {"Mn1": 4.31, "Mn2": 4.32, "Mn3": 3.18, "Cl1": 0.04, "Cl2": 0.04, "Cl3": 0.03, "Cl4": 0.03, "Cl5": -0.05, "Cl6": -0.05}, "list_of_orders": [{"order": "spins opposed in all of the Mn1–Mn1 pairs at 6.23 Å, none of the Mn2–Mn3 pairs at 7.14 Å and none of the Mn1–Mn3 pairs at 7.29 Å", "energy_meV_per_magnetic_atom": -0.2}, {"order": "spins opposed in all of the Mn1–Mn1 pairs at 6.23 Å, all of the Mn2–Mn3 pairs at 7.14 Å and none of the Mn1–Mn3 pairs at 7.29 Å", "energy_meV_per_magnetic_atom": -0.2}, {"order": "spins opposed in all of the Mn1–Mn1 pairs at 6.23 Å, 1/3 of the Mn2–Mn3 pairs at 7.14 Å and 1/3 of the Mn1–Mn3 pairs at 7.29 Å", "energy_meV_per_magnetic_atom": -0.2}, {"order": "parallel spins", "energy_meV_per_magnetic_atom": 0}]}, "ground_state": {"method": "r²SCAN+U+rVV10", "program": "dft", "energy_above_hull_meV_per_atom": 73}, "notes_on_the_results": {"notes": ["By their coarse meshes of k-points, the list's energies can be several meV off.", "The lowest orders that were compared lie within 1 meV per magnetic atom of each other, so in this method the crystal would order only below about 10 K, if at all, unless other pairs of spins couple more strongly.", "The crystal's relaxation moved far from the starting structure.", "The magnetic order is undecided, since the lowest states are too close to rank with confidence. One of them has opposed spins and no net moment, and the values are for another.", "No state is clearly lower than this one, of those found from 22 collinear starts. The list's distances and energies, per Mn, are from rougher runs with fewer k-points, on the structure relaxed from parallel spins. With the full k-points, and relaxed only where that promised a gain, the best other state (spins opposed in all of the Mn1–Mn1 pairs at 6.23 Å, all of Mn2–Mn3 at 7.14 Å and none of Mn1–Mn3 at 7.29 Å) lies 0.2 meV per Mn lower. That is so slight that parallel spins are shown by convention. The list leaves out further states, from −0.2 up.", "The electrons with a U may settle in several states, and this is the lowest that a search found in this cell."]}}